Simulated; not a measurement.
{"material": "amorphous Y₀.₆Nb₀.₄O₁.₁₆N₀.₅ on GaN", "family": "amorphous insulators on GaN and silicon carbide", "design": {"channel": "GaN", "host": "Y", "guest": "Nb", "share": 0.4, "nitrogen": 0.3}, "what": "one cell of amorphous Y₀.₆Nb₀.₄O₁.₁₆N₀.₅", "formula": "Nb16Y24N20O46", "method": "Quenched from the melt with the learned potential PET-MAD, which also gave the vibrations, and relaxed with its cell in r²SCAN (our DFT code). The gap with vibrations is from one snapshot, so its difference from the gap at rest is noisy. A gap is at Γ. It passes over one filled level for every 20 anions, and up to as many empty ones that are spread over fewer than ten atoms. The optical permittivity is from r²SCAN in VASP.", "check_against_measurements": {"summary": "Barriers for holes were compared with 18 photoemission values from three groups, mostly of simple oxides on GaN. A change of insulator within one group's values was 0.63 eV off, against 1.03 eV for predicting no change, but among the metal oxides alone it was hardly better than predicting no change. Barriers for electrons failed the same check (1.6 eV off, no better than no change), and oxynitrides, the interface's own dipole and the other properties are unchecked.", "properties": {"barrier for holes": {"bar": "missed, with an error in a change of 0.63 eV, where 0.5 was allowed and predicting no change gives 1.03", "least_change_taken_as_resolved": "0.65 eV"}}, "failed": {"barrier for electrons": "an error in a change of 1.63 eV, against a bar of 0.50 and 1.60 for predicting no change"}}, "known_limit": "Against 12 measured cases on GaN and SiC, ten of this method's conduction edges were within about 0.8 eV, as often high as low. MgO's was about 3 eV too low, and that of an oxide of Al and Ti 1.5 eV too high. So a change in the barrier for electrons between insulators was no better than predicting none.", "caveats": ["By our own rule, a cell is partly crystallised if its cations' strongest Bragg peak is over half a perfect crystal's. Glassy ones have 0.15 to 0.4 of it, and some lie between.", "The hybrid's gaps of these glasses can miss those of real films by about 2 eV either way. Silica's is 9.9 eV against a measured 8.9 (Afanas'ev and Stesmans, 2000), and MgO's barriers on GaN are 2.3 eV for holes and 0.1 for electrons, against a measured 1.2 and 2.8 (Supardan and colleagues, 2019)."], "quench_ps": 14.4, "partly_crystallised": false, "density_g_cm3": 4.982, "optical_permittivity_zz": 4.938, "gap_ev": {"r2scan": 2.734, "hse06": 3.528, "dielectric_dependent_pbe0": 3.908, "dielectric_dependent_pbe0_with_vibrations": 3.778}, "cations": {"Nb": {"anions_around": 5.562, "median_bond_angstrom": 2.019}, "Y": {"anions_around": 6.458, "median_bond_angstrom": 2.319}}, "largest_force_left_ev_angstrom": 0.037, "structure_from_learned_potential": {"lattice_angstrom": [[11.567, 0.0, 0.0], [0.0, 11.567, 0.0], [0.0, 0.0, 11.567]], "sites_fractional": [["Nb", 0.4935, 0.0963, 0.4244], ["O", 0.3744, 0.0121, 0.828], ["O", 0.4046, 0.3624, 0.2437], ["Nb", 0.7902, 0.0229, 0.8324], ["Y", 0.8222, 0.025, 0.3716], ["O", 0.9799, 0.9134, 0.3372], ["N", 0.9979, 0.9027, 0.0984], ["Y", 0.2424, 0.2809, 0.3445], ["O", 0.4344, 0.9087, 0.3799], ["O", 0.9217, 0.3501, 0.9316], ["O", 0.0726, 0.3439, 0.4339], ["O", 0.7846, 0.7028, 0.0522], ["O", 0.6412, 0.0073, 0.5853], ["N", 0.3164, 0.8584, 0.0344], ["Y", 0.6691, 0.5874, 0.4732], ["Nb", 0.4015, 0.7159, 0.0119], ["Y", 0.1325, 0.4168, 0.5971], ["O", 0.2089, 0.9108, 0.2721], ["Nb", 0.1824, 0.6844, 0.6277], ["Y", 0.5923, 0.493, 0.8573], ["N", 0.2408, 0.4632, 0.7624], ["Nb", 0.1564, 0.5647, 0.8716], ["Y", 0.7613, 0.2757, 0.0516], ["Y", 0.9468, 0.2479, 0.7773], ["O", 0.7397, 0.4262, 0.396], ["O", 0.4583, 0.0623, 0.0663], ["O", 0.4631, 0.5898, 0.1326], ["Y", 0.6081, 0.8373, 0.3368], ["N", 0.3287, 0.7918, 0.6256], ["O", 0.6049, 0.272, 0.1649], ["N", 0.7927, 0.5904, 0.8331], ["O", 0.6274, 0.0339, 0.3519], ["Y", 0.0166, 0.9345, 0.6895], ["Nb", 0.6354, 0.6727, 0.1179], ["N", 0.3394, 0.2638, 0.038], ["Y", 0.1267, 0.7964, 0.9977], ["O", 0.4233, 0.454, 0.936], ["N", 0.7465, 0.902, 0.9545], ["N", 0.5826, 0.6851, 0.9469], ["Y", 0.5958, 0.2243, 0.7648], ["Nb", 0.7245, 0.7496, 0.8766], ["O", 0.6263, 0.3946, 0.6659], ["Nb", 0.0767, 0.0035, 0.2383], ["Y", 0.3091, 0.4618, 0.1068], ["Y", 0.736, 0.2975, 0.536], ["Y", 0.3855, 0.9391, 0.1993], ["O", 0.6242, 0.0565, 0.8362], ["Nb", 0.317, 0.3472, 0.8622], ["N", 0.6148, 0.8039, 0.754], ["N", 0.1826, 0.7342, 0.8016], ["Y", 0.2609, 0.0831, 0.9708], ["Y", 0.0669, 0.2949, 0.0714], ["Nb", 0.4506, 0.2151, 0.1475], ["O", 0.1663, 0.4241, 0.9724], ["Y", 0.4389, 0.4148, 0.5867], ["O", 0.0236, 0.6265, 0.9633], ["N", 0.5771, 0.7558, 0.5354], ["O", 0.2879, 0.3093, 0.5313], ["O", 0.9418, 0.5937, 0.3345], ["O", 0.9034, 0.3744, 0.1488], ["N", 0.8248, 0.883, 0.7333], ["O", 0.6495, 0.6488, 0.2914], ["N", 0.2602, 0.632, 0.9967], ["N", 0.5325, 0.8102, 0.1403], ["N", 0.8713, 0.2152, 0.4216], ["O", 0.5148, 0.4939, 0.4379], ["N", 0.3966, 0.1352, 0.2914], ["O", 0.7793, 0.1777, 0.7214], ["O", 0.2352, 0.5627, 0.5337], ["Y", 0.5746, 0.4474, 0.2604], ["N", 0.4105, 0.2789, 0.7477], ["O", 0.9566, 0.0313, 0.5427], ["Y", 0.9441, 0.7473, 0.4237], ["Y", 0.5272, 0.935, 0.9333], ["O", 0.1601, 0.3796, 0.2076], ["O", 0.2018, 0.9805, 0.6556], ["O", 0.7771, 0.8462, 0.4569], ["O", 0.8994, 0.0865, 0.2032], ["O", 0.0819, 0.2267, 0.6377], ["O", 0.4137, 0.7836, 0.8421], ["O", 0.6526, 0.3235, 0.9086], ["O", 0.9526, 0.0632, 0.8137], ["O", 0.6854, 0.5006, 0.0953], ["O", 0.7623, 0.8974, 0.2198], ["Nb", 0.8858, 0.5518, 0.6969], ["Y", 0.9247, 0.4133, 0.3305], ["O", 0.3768, 0.0631, 0.5363], ["N", 0.046, 0.5781, 0.7075], ["O", 0.1976, 0.2137, 0.8498], ["N", 0.1226, 0.1149, 0.3681], ["Nb", 0.2787, 0.8784, 0.78], ["O", 0.5545, 0.2316, 0.4935], ["Nb", 0.4849, 0.7297, 0.6713], ["Nb", 0.8486, 0.9608, 0.0978], ["Y", 0.273, 0.1618, 0.6665], ["Nb", 0.0167, 0.1766, 0.4823], ["N", 0.0945, 0.7889, 0.5444], ["O", 0.1499, 0.9433, 0.8724], ["O", 0.8315, 0.6421, 0.5743], ["O", 0.1334, 0.1122, 0.1137], ["Nb", 0.7015, 0.8679, 0.61], ["O", 0.8927, 0.3945, 0.6458], ["O", 0.8172, 0.1055, 0.9901], ["Y", 0.8737, 0.5309, 0.0199], ["Y", 0.2622, 0.9177, 0.476], ["O", 0.4865, 0.573, 0.7015]]}, "structure_after_r2scan": {"lattice_angstrom": [[11.419, 0.206, -0.052], [0.206, 11.883, 0.227], [-0.052, 0.227, 11.397]], "sites_fractional": [["Nb", 0.4799, 0.0888, 0.4168], ["O", 0.3627, 0.0152, 0.8057], ["O", 0.4073, 0.3538, 0.2361], ["Nb", 0.7728, 0.0362, 0.8179], ["Y", 0.8272, 0.0211, 0.3752], ["O", 0.9843, 0.9164, 0.3286], ["N", 0.985, 0.9012, 0.089], ["Y", 0.2489, 0.2912, 0.3461], ["O", 0.4333, 0.9161, 0.3771], ["O", 0.9477, 0.2854, 0.9533], ["O", 0.0593, 0.3545, 0.4352], ["O", 0.7808, 0.7222, 0.072], ["O", 0.7873, 0.9547, 0.6664], ["N", 0.3171, 0.8668, 0.0218], ["Y", 0.6354, 0.5565, 0.5134], ["Nb", 0.4079, 0.7284, 0.0088], ["Y", 0.1119, 0.4197, 0.6067], ["O", 0.2058, 0.9224, 0.2643], ["Nb", 0.1826, 0.684, 0.6175], ["Y", 0.6095, 0.4958, 0.9535], ["N", 0.2574, 0.4749, 0.7616], ["Nb", 0.1624, 0.5753, 0.8681], ["Y", 0.7937, 0.2607, 0.0675], ["Y", 0.939, 0.2489, 0.7761], ["O", 0.7237, 0.4241, 0.4019], ["O", 0.4565, 0.0657, 0.0487], ["O", 0.4782, 0.581, 0.1318], ["Y", 0.6122, 0.8371, 0.3597], ["N", 0.3269, 0.7934, 0.6128], ["O", 0.6039, 0.2732, 0.1476], ["N", 0.7964, 0.5742, 0.8746], ["O", 0.635, 0.0215, 0.413], ["Y", 0.0003, 0.9277, 0.6816], ["Nb", 0.6303, 0.6823, 0.1449], ["N", 0.3156, 0.26, 0.0392], ["Y", 0.125, 0.804, 0.99], ["O", 0.436, 0.4239, 0.9455], ["N", 0.7508, 0.9054, 0.929], ["N", 0.5831, 0.6917, 0.9568], ["Y", 0.5993, 0.265, 0.7842], ["Nb", 0.7371, 0.7373, 0.8907], ["O", 0.6086, 0.3908, 0.6334], ["Nb", 0.0692, 0.0202, 0.2267], ["Y", 0.3123, 0.4683, 0.1042], ["Y", 0.7059, 0.2738, 0.523], ["Y", 0.3823, 0.9441, 0.1902], ["O", 0.6061, 0.0769, 0.8114], ["Nb", 0.3133, 0.345, 0.8613], ["N", 0.6297, 0.8025, 0.7556], ["N", 0.1814, 0.7442, 0.7936], ["Y", 0.2584, 0.082, 0.956], ["Y", 0.091, 0.2952, 0.0736], ["Nb", 0.4482, 0.2154, 0.1345], ["O", 0.1653, 0.4368, 0.9692], ["Y", 0.4041, 0.4307, 0.5965], ["O", 0.0327, 0.6362, 0.9696], ["N", 0.5912, 0.751, 0.5399], ["O", 0.2729, 0.3128, 0.5364], ["O", 0.9331, 0.5979, 0.2755], ["O", 0.9177, 0.3793, 0.1557], ["N", 0.8667, 0.7555, 0.7484], ["O", 0.6501, 0.652, 0.3114], ["N", 0.2767, 0.6372, 0.9883], ["N", 0.522, 0.8066, 0.1542], ["N", 0.8626, 0.219, 0.4106], ["O", 0.4834, 0.4921, 0.4311], ["N", 0.3953, 0.1296, 0.2735], ["O", 0.7649, 0.1986, 0.7049], ["O", 0.2282, 0.5561, 0.5325], ["Y", 0.5696, 0.4414, 0.2699], ["N", 0.4047, 0.2759, 0.7477], ["O", 0.9681, 0.0375, 0.5257], ["Y", 0.946, 0.7476, 0.3839], ["Y", 0.5248, 0.9437, 0.9076], ["O", 0.171, 0.3958, 0.2108], ["O", 0.1853, 0.9798, 0.6402], ["O", 0.7968, 0.8389, 0.4607], ["O", 0.8911, 0.0875, 0.1897], ["O", 0.0718, 0.2262, 0.6319], ["O", 0.417, 0.7942, 0.832], ["O", 0.6937, 0.3374, 0.9194], ["O", 0.936, 0.0603, 0.7962], ["O", 0.7004, 0.5112, 0.1221], ["O", 0.7509, 0.9095, 0.2246], ["Nb", 0.8887, 0.5784, 0.7291], ["Y", 0.9069, 0.4189, 0.3358], ["O", 0.3583, 0.0676, 0.5244], ["N", 0.0572, 0.5889, 0.7146], ["O", 0.1912, 0.2234, 0.8405], ["N", 0.111, 0.1339, 0.3417], ["Nb", 0.2699, 0.8806, 0.7642], ["O", 0.5332, 0.2277, 0.4615], ["Nb", 0.4898, 0.7368, 0.6697], ["Nb", 0.8343, 0.9574, 0.0866], ["Y", 0.2669, 0.1613, 0.6652], ["Nb", 0.0115, 0.1861, 0.4718], ["N", 0.0864, 0.7796, 0.5258], ["O", 0.1429, 0.9479, 0.8607], ["O", 0.8056, 0.6256, 0.583], ["O", 0.1272, 0.1022, 0.0917], ["Nb", 0.7486, 0.8006, 0.6298], ["O", 0.9164, 0.4201, 0.6776], ["O", 0.7917, 0.1012, 0.9773], ["Y", 0.8963, 0.5625, 0.0842], ["Y", 0.2485, 0.9202, 0.4657], ["O", 0.4959, 0.5835, 0.6806]]}, "run_times": ["r²SCAN and HSE06 on the channel's crystal in our DFT code (4 atoms): 11 s on 16 vCPUs (Intel Xeon).", "melt, quench and vibrations of the glass with PET-MAD, 6 runs (106 atoms): 1,191 to 1,724 s each on 4 vCPUs (Intel Xeon).", "r²SCAN relaxation of the glass in our DFT code, 6 runs (106 atoms): 295 to 851 s each on 16 vCPUs (AMD EPYC, Intel Xeon).", "levels of the glass in our DFT code, once with HSE06 and twice with dielectric-dependent PBE0, 6 runs (106 atoms): 258 to 482 s each on 16 vCPUs (AMD EPYC, Intel Xeon).", "melt and quench of the insulator on the channel with PET-MAD, 10 runs (282 atoms): 883 to 2,421 s each on 16 vCPUs (AMD EPYC, Intel Xeon).", "r²SCAN relaxation of the stack in our DFT code, 10 runs (372 atoms): 315 to 1,817 s each on 16 vCPUs (AMD EPYC, Intel Xeon)."]}